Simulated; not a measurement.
{"formula": "Tl3Cu2PdF9", "space_group": "P-3m1", "property": "band gap", "method": {"name": "HSE06, without phonons or spin–orbit coupling", "program": "dft", "known_error": "In our tests on 44 magnetic insulators of 3d metals, HSE06 missed the measured gap, mostly an edge of absorption, by 0.7 eV on average, and was usually too wide."}, "notes": ["The least direct gap is taken within one spin.", "Spin–orbit coupling, which is left out, may narrow this gap.", "In our tests on 202 insulators with thallium, it took 0.15 eV off the gap in the median, and up to 1.0.", "HSE06's band edges were sought on its k-mesh, at points where the ground state's bands lie at or near their edges, and where its own levels pointed to a narrower gap. So a place that symmetry doesn't fix is usually taken from those bands, and is only rough.", "Excitations within a partly filled d shell can absorb light far below this gap.", "HSE06 with spin–orbit coupling isn't set up here for magnets.", "Coordinates of k are in the reciprocal axes of the conventional cell.", "The remaining notes are on the crystal's structure and ground state.", "Without a U, r²SCAN can turn an insulating oxide or halide with moments into a metal.", "r²SCAN can give a metal moments that are too large, or that the real one lacks, and can choose the wrong order."], "caution": "Some of these results are doubtful; see the notes after them.", "values": {"band_gap_eV": 2.69, "gap_type": "indirect", "valence_top_at": "near k = (0.2, 0, 0)", "conduction_bottom_at": "near k = (0.4, 0, 0)", "least_direct_gap_eV": 2.86, "least_direct_gap_at": "near k = (0.4, 0, 0)", "band_gap_with_spin_orbit_eV": null}, "structure": {"cell": {"a": 5.868, "c": 7.203}, "sites": [["Tl", "1a", 0, 0, 0], ["Tl", "2d", "1/3", "2/3", 0.3332], ["Cu", "2d", "1/3", "2/3", 0.8431], ["Pd", "1b", 0, 0, 0.5], ["F", "3e", 0.5, 0, 0], ["F", "6i", 0.1723, 0.8277, 0.6763]], "relaxed_in": "r²SCAN", "starting_structure": "a calculated one from the Alexandria database"}, "ground_state": {"method": "r²SCAN", "program": "dft", "energy_above_hull_meV_per_atom": 24, "band_gap_eV": 0.0, "band_gap_with_spin_orbit_eV": 0.0, "magnetic_order": "ferrimagnetic"}, "notes_on_the_results": {"notes": ["At their nearest, the two edges' k-points lie 0.25 Å⁻¹ apart.", "Both edges belong to the spin of the negative moments.", "HSE06's state is the lower of two that were found with the d or f orbitals filled differently, by 77 meV per atom.", "The structure was relaxed as a metal's, since r²SCAN leaves it no gap.", "The remaining notes are on the crystal's structure and ground state.", "The Cu ions lie on a symmetry axis and, by a rough count from the net moment, may have their d level partly filled, and no run started from a Jahn–Teller distortion that alternates from ion to ion. So r²SCAN could have missed a gap that needs such a distortion, or an order of the orbitals or charges.", "The ground state's Fermi level lies about 0.6 eV above a gap of about 0.4 eV, with 2 electrons between them for every 15 atoms."]}, "run_times": {"this_property": ["HSE06 single point with band energies (15 atoms, 100 k-points, bands at 8 k-points, spin-polarised): 8.0 min on 16 vCPUs (Intel Xeon).", "PBEsol+U single point, 6 runs (15 atoms, 18 k-points, spin-polarised): 10 to 22 s each on 4 vCPUs (Intel Xeon), summing to 1.8 min.", "PBEsol+U search for the lowest filling of the orbitals (15 atoms, 18 k-points, spin-polarised, light settings): 3.5 min on 4 vCPUs (Intel Xeon).", "HSE06 single point with band energies (15 atoms, 100 k-points, bands at 8 k-points, spin-polarised): 3.4 min on 16 vCPUs (Intel Xeon).", "Together these used 3.4 vCPU-hours."]}}